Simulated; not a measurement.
{"material": "amorphous SiO₂/largely crystalline HfO₂ with an oxide layer of 75% Sn and 25% Nb", "family": "dipole layers between amorphous silica and largely crystalline hafnia", "design": {"dopant": "Sn", "codopant": "Nb", "share": 25}, "added_cations_1e14_per_cm2": {"Nb": 1.81, "Sn": 5.44}, "method": "Learned potentials made this structure. NEP89 quenched the two films, and PET-MAD relaxed them, and then, with every mass set to 25 u, melted the middle of the stack at 5000 K, held it at 3200 K for 4.5 ps, cooled it to 1400 K in 9 ps and then to 100 K, and relaxed it. r²SCAN at 500 eV (PAW, Γ point, dipole correction) then relaxed it for up to 12 steps, towards 0.12 eV/Å. Atoms tagged 0 stayed where the potentials put them, and those tagged 2 moved as one body. The undoped stacks' and crystalline oxides' values were calculated beforehand in the DFT code, with the same PAW files. A threshold shift is the vacuum step of a blank, which is the same stack with a layer of HfO₂, less this stack's.", "check_against_measurements": "This method missed its check: for six elements, differences between mean shifts were 0.32 V off, where 0.25 was allowed and predicting no change gives 0.44. That supports a large change's direction, and not its size. The other quantities are unchecked. No measured shift was compared for Nb. No measured shift was compared for Sn.", "limits": "There is no silicon channel, gate metal or fixed charge, and the layer was put at the interface by hand. The potentials have no explicit long-range electrostatics. PET-MAD's energies favour large dipoles more than r²SCAN's do, so it probably exaggerates differences between layers. The slab's free faces can set its gap. The melt's height is fixed by an assumed volume for each oxide, which the added thickness mostly repeats.", "note": "This is one small glass. Its step scatters from glass to glass by 0.6 to 1.2 V, depending on the layer, so only the mean of many is a prediction. A state's shares are as the DFT code divides it among the atoms, and another division would give other shares.", "zero_of_the_shifts": "The blank only adds HfO₂ to HfO₂, which should shift nothing, yet its vacuum step lies 0.26 ± 0.05 V from that of the stack with no layer, for an unknown cause. So the zero of these shifts is unsure by about that much, and those from the blank were mostly more negative than the measured ones. This layer's mean shift is negative from the blank and positive from the stack with no layer, so the calculation doesn't show which way it moves a threshold.", "threshold_shift_of_all_cells_V": {"mean": -0.129, "standard_error": 0.076, "cells": 112, "mean_from_the_stack_with_no_layer": 0.129}, "r2SCAN": {"vacuum_step_hafnia_less_silica_eV": -1.899, "slab_gap_eV": 3.435, "highest_filled_state_shares": {"Si": 0.0, "O": 0.95, "Hf": 0.04, "Sn": 0.01, "Nb": 0.0}, "lowest_empty_state_shares": {"Si": 0.01, "O": 0.58, "Hf": 0.08, "Sn": 0.3, "Nb": 0.03}, "threshold_shift_V": 0.371, "largest_force_left_eV_per_angstrom": 0.077, "dopants": {"Nb": {"effective_coordination_number": 4.5, "oxygen_bond_angstrom": 1.906, "share_of_its_oxygens_on_Si": 0.5, "share_of_its_oxygens_on_Hf": 0.0}, "Sn": {"effective_coordination_number": 4.52, "oxygen_bond_angstrom": 1.99, "share_of_its_oxygens_on_Si": 0.3, "share_of_its_oxygens_on_Hf": 0.48}}, "Si_O_Si_bridges": 42, "oxygens_on_one_Si": 12, "O_O_bonds": 0}, "structure_from_the_learned_potentials": {"cell_angstrom": [10.5, 10.5, 29.0], "elements": "Si O O O O O O O O O Si O Si O O Si Si Si O O O O Si O O O O O Si O O Si O O O Si Si O O O O O O O O Si O Si O O Si Si Si O Si Si Si Si O O Si O O Si O O O Si O O Si O O O Hf Hf Hf O O Hf Hf O O O O Hf O O O Hf O O Hf O O O Hf O O Hf Hf Hf O Hf O O O O Hf O Hf O O O Hf Hf O O O O Hf O Hf O Hf O O O O Hf O O O O O O O Hf O O O O Hf Hf Sn O O Sn O Sn O O O O Nb Nb O O O O O Sn Sn O Sn O O O O", "tags": "1011111110001011000010010010010011111100010010001011111110001100110001112112111111112222111212121212212112212222211121222121221212221121112112221111111111111111111111111", "positions_angstrom": [[0.765, 7.268, 10.901], [1.604, 3.578, 8.411], [8.868, 1.757, 9.423], [1.076, 5.721, 10.437], [8.705, 4.906, 13.929], [5.384, 9.257, 10.391], [4.541, 1.169, 10.292], [6.079, 3.848, 14.496], [6.27, 9.895, 12.931], [5.848, 6.997, 8.774], [1.526, 3.075, 6.878], [8.261, 9.441, 5.147], [9.159, 3.142, 10.264], [1.726, 1.472, 6.813], [1.946, 7.992, 11.788], [8.593, 8.222, 10.482], [8.939, 3.014, 5.793], [4.393, 4.19, 6.82], [9.164, 0.213, 7.27], [5.529, 4.785, 5.762], [5.006, 1.909, 12.847], [5.599, 0.946, 5.976], [9.341, 0.075, 5.652], [8.47, 9.642, 9.63], [7.541, 5.536, 7.331], [2.897, 3.779, 6.214], [6.394, 6.143, 16.729], [0.413, 10.182, 5.39], [8.28, 0.438, 8.59], [0.73, 8.166, 9.557], [4.138, 5.215, 8.053], [7.196, 8.347, 5.779], [4.1, 6.098, 10.564], [7.374, 8.105, 11.517], [4.964, 7.668, 12.487], [2.21, 9.586, 11.452], [1.622, 7.859, 8.27], [10.093, 5.632, 16.346], [1.435, 9.415, 7.63], [3.192, 10.084, 5.742], [8.231, 4.339, 5.09], [9.752, 4.303, 9.223], [5.116, 2.912, 7.516], [6.744, 0.899, 8.305], [8.445, 6.962, 9.454], [7.1, 5.345, 5.772], [7.702, 2.66, 6.817], [7.386, 6.855, 8.275], [2.843, 9.748, 9.958], [7.171, 6.848, 5.091], [0.74, 4.964, 8.975], [4.331, 6.479, 9.007], [3.918, 1.357, 11.796], [7.9, 3.699, 11.182], [4.352, 10.209, 9.579], [9.714, 5.951, 14.786], [5.949, 8.754, 11.824], [1.708, 10.411, 6.374], [7.702, 8.119, 7.308], [9.097, 1.572, 5.001], [2.239, 6.176, 14.337], [2.468, 7.738, 14.753], [4.488, 10.1, 7.971], [6.295, 1.896, 7.114], [1.011, 6.272, 7.916], [3.346, 10.38, 12.357], [5.653, 8.899, 5.797], [4.717, 10.113, 6.362], [10.487, 3.394, 6.304], [2.649, 2.349, 11.702], [4.534, 6.139, 12.141], [3.214, 7.557, 8.488], [4.689, 5.999, 23.998], [1.175, 5.968, 20.139], [5.367, 6.032, 18.45], [6.128, 9.502, 22.472], [10.451, 2.427, 18.672], [6.365, 7.927, 18.552], [3.649, 2.354, 19.734], [7.498, 0.718, 19.88], [2.648, 7.744, 19.812], [3.603, 9.972, 16.732], [2.536, 5.379, 15.73], [5.872, 1.201, 15.402], [2.247, 6.001, 23.947], [0.877, 2.501, 22.467], [9.94, 9.501, 23.998], [5.013, 0.752, 22.181], [6.464, 5.962, 20.267], [5.166, 2.71, 18.448], [8.907, 9.608, 19.854], [10.262, 7.751, 22.184], [5.182, 9.482, 17.799], [5.014, 7.75, 22.185], [9.379, 4.158, 18.481], [10.263, 4.252, 22.182], [10.451, 9.539, 18.538], [2.247, 2.501, 23.94], [9.373, 0.712, 17.766], [8.793, 4.25, 23.576], [6.13, 2.501, 22.477], [7.868, 4.218, 19.883], [9.94, 6.0, 23.998], [7.785, 7.838, 19.916], [6.566, 4.139, 18.374], [5.013, 4.25, 22.184], [2.289, 0.749, 21.985], [8.861, 2.266, 19.964], [0.878, 6.002, 22.472], [2.247, 9.505, 23.945], [3.541, 4.248, 23.573], [7.498, 2.504, 23.954], [7.541, 4.246, 21.991], [6.037, 0.788, 18.364], [2.624, 4.386, 19.87], [10.332, 5.932, 18.361], [7.541, 0.756, 21.992], [1.249, 0.696, 18.546], [7.54, 7.751, 21.99], [4.688, 9.5, 23.996], [3.541, 0.749, 23.57], [6.357, 2.498, 20.342], [6.127, 6.0, 22.474], [3.994, 2.623, 16.723], [3.542, 7.749, 23.574], [7.498, 9.504, 23.945], [6.455, 9.541, 20.45], [2.291, 4.252, 21.986], [1.152, 9.378, 20.316], [8.792, 7.75, 23.574], [9.941, 2.499, 23.996], [10.262, 0.75, 22.18], [8.95, 6.109, 19.897], [3.744, 6.147, 20.166], [4.688, 2.498, 23.999], [4.051, 4.48, 18.41], [6.416, 9.146, 16.236], [2.573, 0.663, 19.973], [7.498, 6.002, 23.947], [0.612, 9.539, 16.468], [1.259, 7.759, 18.192], [2.29, 7.75, 21.99], [0.878, 9.501, 22.47], [8.794, 0.75, 23.575], [2.403, 8.445, 16.549], [9.059, 7.791, 17.963], [5.865, 5.202, 12.314], [0.923, 1.721, 12.35], [2.628, 2.823, 14.503], [2.161, 3.538, 16.328], [0.133, 1.479, 14.062], [1.424, 4.19, 18.185], [3.71, 9.563, 19.598], [7.706, 2.106, 13.371], [7.07, 0.565, 14.174], [7.266, 4.05, 13.035], [9.808, 7.71, 11.464], [0.639, 5.979, 13.946], [10.322, 2.919, 11.354], [3.283, 5.758, 13.14], [8.829, 7.325, 14.874], [7.626, 7.62, 16.412], [10.25, 0.724, 15.795], [3.857, 7.562, 17.896], [4.572, 2.575, 14.703], [0.487, 2.433, 16.606], [1.154, 2.601, 20.344], [0.826, 10.393, 11.616], [8.564, 10.438, 15.069]]}, "structure_after_r2SCAN": {"cell_angstrom": [10.5, 10.5, 29.0], "elements": "Si O O O O O O O O O Si O Si O O Si Si Si O O O O Si O O O O O Si O O Si O O O Si Si O O O O O O O O Si O Si O O Si Si Si O Si Si Si Si O O Si O O Si O O O Si O O Si O O O Hf Hf Hf O O Hf Hf O O O O Hf O O O Hf O O Hf O O O Hf O O Hf Hf Hf O Hf O O O O Hf O Hf O O O Hf Hf O O O O Hf O Hf O Hf O O O O Hf O O O O O O O Hf O O O O Hf Hf Sn O O Sn O Sn O O O O Nb Nb O O O O O Sn Sn O Sn O O O O", "tags": "1011111110001011000010010010010011111100010010001011111110001100110001112112111111112222111212121212212112212222211121222121221212221121112112221111111111111111111111111", "positions_angstrom": [[0.78, 7.264, 10.871], [1.604, 3.578, 8.411], [8.867, 1.785, 9.374], [1.049, 5.717, 10.39], [8.716, 5.162, 13.678], [5.45, 9.249, 10.318], [4.604, 1.154, 10.261], [6.072, 4.117, 14.316], [6.264, 10.056, 12.791], [5.848, 6.997, 8.774], [1.526, 3.075, 6.878], [8.261, 9.441, 5.147], [9.156, 3.222, 10.098], [1.726, 1.472, 6.813], [1.949, 8.02, 11.751], [8.612, 8.24, 10.477], [8.939, 3.014, 5.793], [4.393, 4.19, 6.82], [9.164, 0.213, 7.27], [5.529, 4.785, 5.762], [5.008, 1.962, 12.777], [5.599, 0.946, 5.976], [9.341, 0.075, 5.652], [8.492, 9.664, 9.638], [7.541, 5.536, 7.331], [2.897, 3.779, 6.214], [6.512, 6.613, 16.318], [0.413, 10.182, 5.39], [8.28, 0.438, 8.59], [0.768, 8.154, 9.527], [4.138, 5.215, 8.053], [7.196, 8.347, 5.779], [4.01, 6.25, 10.487], [7.422, 8.155, 11.546], [5.001, 7.76, 12.45], [2.215, 9.611, 11.421], [1.632, 7.86, 8.217], [10.084, 6.057, 15.995], [1.435, 9.415, 7.63], [3.192, 10.084, 5.742], [8.231, 4.339, 5.09], [9.714, 4.374, 9.038], [5.116, 2.912, 7.516], [6.744, 0.899, 8.305], [8.433, 6.974, 9.465], [7.1, 5.345, 5.772], [7.702, 2.66, 6.817], [7.386, 6.855, 8.275], [2.886, 9.734, 9.95], [7.171, 6.848, 5.091], [0.738, 4.985, 8.913], [4.318, 6.527, 8.931], [3.935, 1.387, 11.725], [7.924, 3.79, 11.031], [4.388, 10.202, 9.562], [9.717, 6.274, 14.421], [5.997, 8.826, 11.775], [1.708, 10.411, 6.374], [7.702, 8.119, 7.308], [9.097, 1.572, 5.001], [2.226, 6.473, 14.067], [2.436, 8.057, 14.399], [4.488, 10.1, 7.971], [6.295, 1.896, 7.114], [1.029, 6.284, 7.863], [3.319, 10.45, 12.329], [5.653, 8.899, 5.797], [4.717, 10.113, 6.362], [10.487, 3.394, 6.304], [2.699, 2.401, 11.537], [4.551, 6.259, 12.015], [3.234, 7.594, 8.346], [4.797, 6.453, 23.585], [1.269, 6.42, 19.742], [5.446, 6.485, 17.999], [6.236, 9.956, 22.059], [10.497, 2.873, 18.336], [6.374, 8.426, 18.12], [3.742, 2.818, 19.394], [7.624, 1.143, 19.45], [2.739, 8.197, 19.397], [3.628, 10.386, 16.241], [2.461, 5.769, 15.517], [5.828, 1.493, 15.306], [2.356, 6.455, 23.534], [0.986, 2.955, 22.054], [10.048, 9.955, 23.585], [5.121, 1.206, 21.768], [6.541, 6.432, 19.828], [5.257, 3.146, 18.1], [9.004, 10.015, 19.509], [10.37, 8.205, 21.771], [5.219, 9.966, 17.315], [5.122, 8.204, 21.772], [9.442, 4.601, 18.117], [10.372, 4.706, 21.769], [10.528, 9.967, 18.185], [2.356, 2.956, 23.527], [9.362, 1.139, 17.486], [8.902, 4.704, 23.162], [6.239, 2.955, 22.064], [7.928, 4.674, 19.47], [10.048, 6.454, 23.585], [7.812, 8.294, 19.487], [6.644, 4.587, 17.948], [5.122, 4.704, 21.771], [2.397, 1.203, 21.572], [8.935, 2.731, 19.625], [0.987, 6.456, 22.059], [2.356, 9.959, 23.532], [3.649, 4.703, 23.16], [7.607, 2.958, 23.541], [7.65, 4.7, 21.578], [6.113, 1.213, 17.989], [2.719, 4.836, 19.472], [10.394, 6.372, 17.979], [7.649, 1.21, 21.578], [1.3, 1.15, 18.151], [7.648, 8.205, 21.577], [4.797, 9.954, 23.583], [3.65, 1.203, 23.157], [6.447, 2.958, 19.923], [6.236, 6.454, 22.061], [3.928, 2.952, 16.489], [3.651, 8.203, 23.161], [7.606, 9.958, 23.532], [6.554, 9.999, 20.042], [2.399, 4.706, 21.573], [1.262, 9.83, 19.912], [8.901, 8.204, 23.161], [10.05, 2.954, 23.582], [10.37, 1.204, 21.767], [9.021, 6.587, 19.477], [3.83, 6.613, 19.748], [4.797, 2.952, 23.586], [4.145, 4.922, 18.023], [6.457, 9.554, 15.723], [2.653, 1.133, 19.557], [7.607, 6.456, 23.534], [0.661, 9.978, 16.117], [1.305, 8.193, 17.808], [2.399, 8.204, 21.577], [0.986, 9.955, 22.057], [8.902, 1.204, 23.162], [2.426, 8.857, 16.145], [9.088, 8.275, 17.548], [5.873, 5.307, 12.073], [0.935, 1.814, 12.071], [2.652, 3.175, 14.216], [2.138, 3.894, 15.997], [0.146, 1.872, 13.794], [1.469, 4.582, 17.843], [3.786, 10.041, 19.119], [7.652, 2.298, 13.281], [6.976, 0.743, 14.072], [7.288, 4.221, 12.85], [9.836, 7.73, 11.437], [0.653, 6.235, 13.605], [10.4, 3.073, 11.105], [3.315, 5.883, 13.009], [8.876, 7.678, 14.412], [7.742, 8.079, 15.96], [10.209, 1.128, 15.494], [3.895, 8.007, 17.451], [4.567, 2.856, 14.51], [0.424, 2.865, 16.262], [1.25, 3.029, 19.958], [0.824, 10.425, 11.537], [8.585, 10.699, 14.848]]}, "run_times": ["melt and quench of 2 cells with the learned potential PET-MAD, 64 runs (169 atoms): 3,264 to 5,570 s each on 4 vCPUs (AMD EPYC, Intel Xeon).", "r²SCAN relaxation, 126 runs (169 atoms): 157 to 1,310 s each on 16 vCPUs (AMD EPYC, Intel Xeon).", "HSE06 single point, 3 runs (169 atoms): 434 to 859 s each on 16 vCPUs (AMD EPYC, Intel Xeon)."]}